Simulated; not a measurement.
{"step": "CHNH2* → NH2* + CH*", "face": "tetragonal WSi₂(112)", "about": "Part of a network of reactions for the thermal atomic layer deposition of WSi2 on itself. The slab was cut from the crystal at rev-vdW-DF2's lattice (a = 3.226, c = 7.858 Å), and is 8.4 Å thick, with its lowest 57% of atoms held and Si outermost. In rev-vdW-DF2 it had the lowest surface energy of 19 endings of 9 low-index faces that aren't polar, each in its smallest cell, at chemical potentials midway between those of the film's equilibria with its two neighbouring solids. In rev-vdW-DF2's tests of this slab with Cl, CO and an adatom, a finer k-mesh than the energies' moved an energy of adsorption by up to 0.005 eV (0.3%), a wider cell (where the site was the same) by 0.04 eV (2.4%), and more held layers by 0.09 eV (5.5%), where the percentages are of those energies' mean size. Its outer atoms shift off their symmetric places, in patterns that lie within 0.02 eV a cell of one another. The film is taken to be this form of the crystal, though it may grow in another, or be amorphous.", "method": "Plane-wave PAW DFT in our DFT code. rev-vdW-DF2 made the structures and vibrations, from starts that learned potentials proposed, and r²SCAN+rVV10, optB88-vdW and RPBE are single points on those structures. optB88-vdW is close kin to rev-vdW-DF2, so their agreement shows little, and RPBE has no dispersion, so it binds large fragments too weakly. A star marks what is adsorbed. Each fragment is alone in its cell on a clean face, where a film that grows is crowded and rough. Energies are electronic, with no zero-point energy unless they say so. The slab is W24Si60, with its lowest 48 atoms held, in a cell of 1.24 nm² by 25 Å, with a dipole correction. Its k-mesh is 2×2 shifted for structures and 3×3 for energies, which are extrapolated from a Gaussian smearing of 0.2 eV. Each energy had a search for lower electronic states. rev-vdW-DF2's also tested for a magnet, and the other methods have spin only where it found one. Wavenumbers are with the slab held still, so by the reduced mass the stretch of a bond to one of its atoms is too low, by up to about half where that atom is much the lighter. Reactants and products are each at their lowest found, and apart, from runs that aren't among those timed here. Atoms count as bonded within 1.22 times the sum of their covalent radii plus 0.1 Å, and hollows of different stacking aren't told apart.", "search": "The learned potential PET-MAD began 18 scans and 40 guesses with the bonds half made, and refined the lowest, which it also tried at 24 other places. Another learned potential climbed from 32 copies of the lowest tops. DFT tried 3 of the lowest paths, and a lower one may exist. Moves between sites and conformers are taken to be faster than the step. One calculator jumped between all these structures, which is the likely cause of any warning on its trajectory's energy.", "known_errors": ["Against 15 barriers of small molecules on Ru, Rh, Ir and NiAl, derived from measurements (three are those of functionals that match molecular beams, one of them RPBE), the mean absolute error was 0.41 eV (46% of the mean size) in rev-vdW-DF2, 0.50 (55%) in r²SCAN+rVV10, 0.35 (39%) in optB88-vdW and 0.16 (18%) in RPBE. On average rev-vdW-DF2 put the 7 from the gas 0.56 eV (77%) too low, the 5 splittings on the surface 0.29 eV (31%) too low and the 3 recombinations 0.28 eV (22%) too high. In rev-vdW-DF2, 29 differences between them of over 0.2 eV (0.87 on average) were 58% off, and 86% had the right sign. So rev-vdW-DF2 missed our pass mark (0.2 eV and 25%, with differences under 50% off and 85% right in sign). RPBE met it. Trends between faces are barely tested. No measured case had a halogen, a precursor or a large ligand, or was on Mo or a silicide.", "A random 162 steps were searched again on PET-MAD alone, about three times as hard and from another seed. In rev-vdW-DF2 its top was over 0.1 eV lower (about 14% of a typical barrier) in 24, and that much higher in 11. Only 10 of the lower ones were converged saddles that lead to the products, and those were at most 0.5 eV lower.", "As a test of the program alone, VASP made r²SCAN+rVV10 single points on the same structures for 1099 steps of smaller fragments without spin. Its barriers differed from our DFT code's by a mean 0.004 eV (0.6% of their mean size), and by at most 0.03."], "outcome": "The top is a saddle that was converged on DFT's forces, with a negative curvature along its mode. DFT relaxations from its two sides gave the structures before and after it. Those could stop at 0.05 eV/Å, so either may be a shelf and no true minimum.", "top_above_the_reactants_eV": {"rev-vdW-DF2": 0.63, "r²SCAN+rVV10": 0.61, "optB88-vdW": 0.58, "RPBE": 0.67, "range": "0.09 eV, 14% of their mean size (0.05 eV without RPBE)"}, "reaction_energy_eV": {"rev-vdW-DF2": -1.41, "r²SCAN+rVV10": -1.6, "optB88-vdW": -1.47, "RPBE": -1.45, "range": "0.19 eV, 13% of their mean size (0.19 eV without RPBE)", "signs": "agree"}, "rates": {"about": "By transition-state theory, at kT/h over the highest in free energy of the top and the two sides, with no tunnelling, diffusion or count of equivalent paths. Where two fragments meet, a constant is per site, and is to be multiplied by both coverages. The adsorbate's atoms vibrate harmonically on a rigid slab, with imaginary modes and those under 50 cm⁻¹ raised to that, which understates the entropy of what is loosely bound.", "°C": [200, 300, 400], "forward": {"rev-vdW-DF2_zero_point_change_to_the_top_eV": -0.06, "rev-vdW-DF2_prefactor_over_the_top_at_300_°C_per_s": "4.1e+12", "log10_rate_constant_per_s": {"rev-vdW-DF2": [6.5, 7.6, 8.4], "r²SCAN+rVV10": [6.7, 7.8, 8.5], "optB88-vdW": [7.0, 8.0, 8.7], "RPBE": [6.0, 7.2, 8.0], "range": [1.0, 0.8, 0.7], "range_without_RPBE": [0.5, 0.4, 0.3]}}, "backward": {"rev-vdW-DF2_zero_point_change_to_the_top_eV": 0.02, "rev-vdW-DF2_prefactor_over_the_top_at_300_°C_per_s": "1.4e+12", "log10_rate_constant_per_s": {"rev-vdW-DF2": [-9.8, -6.0, -3.3], "r²SCAN+rVV10": [-11.6, -7.5, -4.6], "optB88-vdW": [-9.9, -6.1, -3.4], "RPBE": [-10.7, -6.8, -4.0], "range": [1.8, 1.5, 1.3], "range_without_RPBE": [1.8, 1.5, 1.3]}}}, "in_rev-vdW-DF2": {"apart": {"CHNH2*": "C to 2 Si", "CH*": "C to 2 Si and 1 W", "NH2*": "N to 1 Si"}, "along_the_path": {"before": {"eV_against_the_top_on_the_structures_mesh": -0.64, "parting_C1–N3_Å": 1.42, "bonded": "C to 2 Si"}, "top": {"eV_against_the_top_on_the_structures_mesh": 0.0, "parting_C1–N3_Å": 1.98, "bonded": "C to 2 Si; N to 1 Si"}, "after": {"eV_against_the_top_on_the_structures_mesh": -2.05, "parting_C1–N3_Å": 4.16, "bonded": "C to 2 Si and 1 W; N to 1 Si"}}, "at_the_top": {"bonds_to_the_slab_Å": {"C1–Si(s)": [1.84, 1.92], "N3–Si(s)": [1.88]}, "own_bonds_Å": {"C1–H2": 1.1, "N3–H4": 1.03, "N3–H5": 1.03}, "bader_charge_e": -1.67, "bader_charges_e": {"C1": -1.26, "H2": 0.07, "N3": -1.23, "H4": 0.38, "H5": 0.37}, "work_function_eV": {"clean": 4.63, "with_it": 3.9}, "largest_move_of_a_slab_atom_Å": 0.45, "wavenumbers_cm-1": "452i 171 248 417 469 583 655 770 832 847 965 1485 3020 3319 3428", "structure_Å": "C1 0.00 0.00 0.96; H2 -0.33 -0.58 1.83; N3 -0.73 1.74 1.57; H4 0.03 2.33 1.93; H5 -1.34 1.46 2.35; Si(s) -1.05 -0.24 -0.53; Si(s) 1.62 -0.55 0.08; Si(s) -1.54 2.49 0.05"}}, "doubts": ["Some of these results are doubtful; see the notes after them."], "notes_on_the_results": {"doubts": ["CHNH2* moves distant atoms of the slab by up to 0.44 Å, so its energy may include a change of the face itself.", "CH* moves distant atoms of the slab by up to 0.43 Å, so its energy may include a change of the face itself.", "The top moves distant atoms of the slab by up to 0.41 Å, so its energy may include a change of the face itself."]}, "run_times": ["a search for a fragment's poses with the learned potential PET-MAD (89 atoms): 127 s on 16 vCPUs (AMD EPYC).", "a search for a step's saddles with the learned potential PET-MAD (89 atoms): 382 s on 16 vCPUs (AMD EPYC).", "rev-vdW-DF2 search for a saddle and its ends in our DFT code, with the learned potential PET-MAD choosing the steps, 2 runs (89 atoms): 380 to 1,301 s each on 16 vCPUs (AMD EPYC, Intel Xeon).", "rev-vdW-DF2 relaxation of a slab in our DFT code (84 atoms): 26 s on 16 vCPUs (AMD EPYC).", "rev-vdW-DF2 single point on a slab in our DFT code, with a search for lower electronic states, 3 runs (84 to 89 atoms): 16 to 615 s each on 16 vCPUs (AMD EPYC, Intel Xeon).", "r²SCAN+rVV10 single point on a slab in our DFT code, with a search for lower electronic states, 2 runs (84 to 89 atoms): 82 to 118 s each on 16 vCPUs (AMD EPYC).", "optB88-vdW single point on a slab in our DFT code, with a search for lower electronic states, 2 runs (84 to 89 atoms): 29 to 62 s each on 16 vCPUs (AMD EPYC).", "RPBE single point on a slab in our DFT code, with a search for lower electronic states, 2 runs (84 to 89 atoms): 19 to 71 s each on 16 vCPUs (AMD EPYC).", "searches for saddles and their ends with a learned potential, and not DFT (89 atoms): 23 s on one shared H100.", "rev-vdW-DF2 force constants of an adsorbate by finite differences in our DFT code (89 atoms): 1,222 s on 16 vCPUs (Intel Xeon)."]}